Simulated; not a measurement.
{"formula": "BaSr3Ir", "space_group": "Pmn2_1", "property": "plasma frequency and Fermi velocity", "method": {"name": "r²SCAN+rVV10", "program": "The DFT code and BoltzTraP2 26.3.1", "known_error": "In our tests on 28 metals, its plasma frequencies missed the measured ones by 13% in the median and were mostly too high, most of all in the magnets Fe and FeSn, at 1.7 and 2.6 times the measured."}, "notes": ["BoltzTraP2 interpolated the bands from 225 irreducible k-points. The sums over the Fermi surface are at 300 K, without spin–orbit coupling. The plasma frequency is Drude's, unscreened. All electrons are taken to have one mean free path λ, which isn't calculated. Correlations that make electrons heavier are left out."], "caution": "The crystal's structure or ground state is in some doubt; see the notes after the results.", "values": {"plasma_frequency_eV": 2.15, "rms_fermi_velocity_1e5_m_per_s": 3.43, "resistivity_times_mean_free_path_1e-16_ohm_m2": 38.3, "lowest_plasma_frequency_eV": 1.94, "highest_plasma_frequency_eV": 2.31, "resistivity_times_mean_free_path_along_best_axis_1e-16_ohm_m2": 34.6, "resistivity_times_mean_free_path_along_worst_axis_1e-16_ohm_m2": 48.0}, "structure": {"cell": {"a": 8.54, "b": 7.46, "c": 7.089}, "sites": [["Ba", "2a", 0, 0.1811, 0], ["Sr", "2a", 0, 0.8094, 0.4705], ["Sr", "4b", 0.25, 0.3442, 0.4821], ["Ir", "2a", 0, 0.4939, 0.2269]], "relaxed_in": "r²SCAN+rVV10", "starting_structure": "a calculated one from the Alexandria database"}, "ground_state": {"method": "r²SCAN+rVV10", "program": "dft", "energy_above_hull_meV_per_atom": 22, "magnetic_order": "none"}, "notes_on_the_results": {"notes": ["The plasma frequency is 2.31 eV along c, 2.19 along b and 1.94 along a, with a root mean square of 2.15. On their own k-mesh, these sums have 0.68 states per eV and atom at the Fermi level.", "The resistivity times λ is 34.6 × 10⁻¹⁶ Ω m² along c, 35.0 along b and 48.0 along a, with a harmonic mean of 38.3.", "The remaining notes are on the crystal's structure and ground state.", "Another structure of this formula, one from OQMD in space group P2_1, lies 6 meV per atom below the crystal."]}, "run_times": {"this_property": ["r²SCAN+rVV10 single point with band energies, 5 runs (10 atoms, 96 k-points): from 27 s (bands at 39 k-points) to 64 s (bands at 320 k-points) on 16 vCPUs (Intel Xeon), summing to 3.9 min.", "BoltzTraP2, band interpolation and Boltzmann transport, 3 runs (10 atoms, 6 bands): from 2 s (39 irreducible k-points) to 3 s (225 irreducible k-points) on 4 vCPUs, summing to 8 s.", "Together these used 63 vCPU-minutes."]}}